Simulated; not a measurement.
{"formula": "Hg2CdS3", "space_group": "Cc", "property": "refractive index and optical absorption", "method": {"name": "r²SCAN+rVV10 by independent particles, moved to HSE06's gap, without excitons, local fields, phonons or spin–orbit coupling", "program": "dft", "known_error": "In our tests on 54 crystals with direct gaps over 1.2 eV, it missed the refractive index measured below the gap by 3% on average, while Abbe numbers were about a quarter too high, and absorption near the edge was often only half the measured."}, "caution": "Some of these results are doubtful; see the notes after them.", "values": {"refractive_index_at_long_wavelengths": 2.72, "electronic_permittivity": 7.42, "refractive_index_at_589_nm": 2.72, "refractive_index_at_589_nm_by_polarisation": {"at 3° from a": 2.71, "along b": 2.72, "nearly perpendicular to the ab plane": 2.73}, "birefringence_at_long_wavelengths": 0.008, "birefringence_at_589_nm": 0.012, "abbe_number": null, "onset_of_direct_absorption_at_1_per_μm_eV": 0.97, "onset_above_band_gap_eV": 0.02, "onset_of_direct_absorption_at_10_per_μm_eV": 2.23, "direct_absorption_at_589_nm_per_μm": 9.3, "efficiency_of_an_ideal_solar_cell_0.5_μm_thick_by_direct_absorption_percent": 30.2}, "structure": {"cell": {"a": 7.199, "b": 12.469, "c": 7.206, "beta": 109.51}, "sites": [["Hg", "4a", 0.0002, 0.083, 0.0013], ["Hg", "4a", 0.0004, 0.2508, 0.5005], ["Cd", "4a", 0.0012, 0.4165, 0.0018], ["S", "4a", 0.1242, 0.2509, 0.8765], ["S", "4a", 0.1239, 0.4183, 0.3742], ["S", "4a", 0.1278, 0.0838, 0.3771]], "relaxed_in": "r²SCAN+rVV10", "starting_structure": "a calculated one from the Alexandria database"}, "ground_state": {"method": "r²SCAN+rVV10", "program": "dft", "energy_above_hull_meV_per_atom": 32, "magnetic_order": "none"}, "notes_on_the_results": {"notes": ["Every transition is moved up by 0.62 eV, which makes the least direct gap 0.95 eV, as in HSE06. That is also its band gap.", "The transition across r²SCAN+rVV10's least direct gap, at Γ, is allowed: its Kane energy 2|p|²/m is 7.46 eV, as a mean over polarisations. That is summed over the 3 transitions within about 0.03 eV of the lowest.", "The polarisations' onsets lie close together: their spread, from where one reaches 1 per μm to where all do, is 0.01 eV.", "Up to 8 eV, the mean ε₂, smoothed, has peaks of 5.8 at 3.8 eV and 8.8 at 6.7 eV.", "Light of 589 nm lies above the direct gap, so the index there is the real part of a complex one, which we haven't tested and which can change fast with the wavelength. The mean index doesn't rise from 656 nm to 486, where it is 2.73 and 2.73, so it has no Abbe number.", "Sunlight (AM1.5G) offers 50.9 mA/cm² above the band gap of 0.95 eV, of which a film 500 nm thick on a mirror, with no reflection at its front, absorbs 49.6. With only the radiative loss of a perfect absorber with that gap, a film's efficiency would be 30.2%. That is as uncertain as the absorption near the edge.", "The shift exceeds the gap that it corrects, so the strength of the absorption near the edge is uncertain.", "The onsets share the error of HSE06's gap. In our tests on 27 semiconductors to which it gave under 1 eV, HSE06 missed the measured gap by 0.2 eV on average.", "The remaining notes are on the crystal's structure and ground state.", "In r²SCAN+rVV10, a gap as narrow as this crystal's is often half the real one, or less."]}, "run_times": {"this_property": ["HSE06 single point (12 atoms, 4×4×4 k-mesh): 35 s on 16 vCPUs (AMD EPYC).", "r²SCAN+rVV10 single point with independent-particle optics, 2 runs (12 atoms, 5×5×5 k-mesh): 24 s (1 k-point for the optics, 16 empty bands) and 8.5 min (56 empty bands) on 16 vCPUs (AMD EPYC).", "Together these used 2.5 vCPU-hours."]}}